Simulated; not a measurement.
{"formula": "Cd2SeS", "space_group": "P-4m2", "property": "point defect", "of": {"defect": "N on S's site"}, "method": {"name": "r²SCAN+rVV10 supercell at one k-point, searched from several starting structures in PBEsol, corrected for its size, and set against HSE06's band edges", "program": "VASP 6.6.1, with our DFT code for the band edges and the permittivity, and pydefect 0.10.1 for the correction", "known_error": "Twenty-four acceptors' levels were 0.26 eV from measured ones on average, and mostly too deep, and localised holes were up to 0.8 eV too deep; formation energies were 0.5 eV off for Schottky and Frenkel pairs, nearly all in halides, and a like calculation of neutral oxygen vacancies was 0.8 eV off."}, "notes": ["Charges from +3 to −1 were calculated, in a supercell of 48 atoms whose images lie 11.2 Å apart. There, at one mean-value k-point, away from Γ, VASP relaxed 17 defect structures with PBEsol, and then, with r²SCAN+rVV10, the best at each charge that the defect held. A relaxation stops, often at its first step in the second functional, once it is predicted to gain under 4 meV more in the first or 8 meV in the second, and that gain is counted. One that runs out of steps may have up to 50 meV left. The size correction (after Kumagai and Oba) uses a static permittivity of 9.4.", "N₂ is taken as no richer than at 1000 K and 1 bar, and all else is at 0 K.", "Only the nearest neighbours are listed, so longer bonds may be left out.", "The remaining notes are on the crystal's structure and ground state.", "The gap in r²SCAN+rVV10 is typically 20 to 30% too narrow, by our tests."], "caution": "Some of these results are doubtful; see the notes after them.", "values": {"host_band_gap_eV": 1.76, "stable_charges": null, "transition_levels": [{"charges": "+2/+1", "above_valence_band_eV": null, "below_conduction_band_eV": null}, {"charges": "+1/0", "above_valence_band_eV": null, "below_conduction_band_eV": null}, {"charges": "0/-1", "above_valence_band_eV": 0.48, "below_conduction_band_eV": 1.28}], "formation_energy_with_fermi_level_at_valence_band_top_eV": {"+2": 3.19, "+1": null, "0": 3.4, "-1": 3.88}, "formation_energy_with_fermi_level_in_mid_gap_eV": 3.0, "growth_for_these_energies": {"favours_the_defect": "most", "chemical_potentials_from_elements_at_0_K_eV": {"N": -1.03, "S": -1.57}, "in_equilibrium_with": ["the phases into which the crystal would decompose, in its place", "elemental Cd", "N₂ gas at 1000 K and 1 bar", "solid CdS from the Materials Project"]}, "unpaired_electrons": {"+2": 1, "+1": 0, "0": 1, "-1": 0}}, "structure": {"cell": {"a": 4.226, "c": 5.973}, "sites": [["Cd", "2g", 0, 0.5, 0.2621], ["Se", "1a", 0, 0, 0], ["S", "1c", 0.5, 0.5, 0.5]], "relaxed_in": "r²SCAN+rVV10", "starting_structure": "a calculated one from the Open Quantum Materials Database"}, "ground_state": {"method": "r²SCAN+rVV10", "program": "our DFT code", "energy_above_hull_meV_per_atom": 7, "magnetic_order": "none"}, "notes_on_the_results": {"notes": ["Aligned by the mean electrostatic potential, HSE06's valence-band top lies 0.31 eV below r²SCAN+rVV10's, and its conduction-band bottom 0.25 eV above r²SCAN+rVV10's, whose gap is 1.20 eV with the supercell's settings. Unless it is said below, a deep level stays put while those edges move, so its depth changes by that edge's shift.", "The charges' crossing (+2/−1) lies 0.23 eV above the valence-band top. At the level (0/−1) the hole is localised on a single N (one with 4 Cd neighbours), though it is at the point of spreading. Its energy is taken from the orbital that it empties, in the distorted cell with that orbital filled, since r²SCAN would spread it out, and moves with the valence-band top from r²SCAN to HSE06. In our tests holes that spread this far over their neighbours came out 0.2 to 0.3 eV too deep in a cell of the usual size.", "At a charge of −1, it has 4 Cd at 2.17 Å, where S had 4 Cd at 2.55 Å. At a charge of +2, with one unpaired electron and 66% of the atoms' spin on one N, it has 1 S at 1.67 Å and 3 Cd at 2.28 to 2.62 Å, where S had 4 Cd at 2.55 Å (of which 1 Cd is now 4.71 Å away), and lies 1.4 Å off the site, and one S atom has moved 1.4 Å towards the defect's site. At a charge of 0 the defect has the localised hole. 42% of its orbital is on one N. The N's 4 bonds to Cd, of 2.17 Å, lengthen by 0.06 Å.", "At a charge of +1 it or the atoms near it can rearrange, but the best such structure that was found misses being stable by 0.25 eV where it comes nearest: it has 1 S at 1.80 Å and 3 Cd at 2.22 to 2.25 Å, where S had 4 Cd at 2.55 Å (of which 1 Cd is now 4.61 Å away), and lies 1.3 Å off the site, and one S atom has moved 1.2 Å towards the defect's site.", "These energies put the crystal 7 meV per atom above its competing phases of other formulas, which is within the functional's error, so it is taken as level with them, which narrows the chemical potentials' range or fixes them.", "The following capture's numbers are only for information, and aren't settled, since the carrier is loosely trapped, and in GaN such a one's emission came out 0.8 eV too low. At a charge of 0 the defect can capture an electron from the conduction-band bottom, which frees 1.28 eV. The atoms then move, by 4.2 amu^½ Å in mass-weighted distance, and give 0.27 eV to phonons, so the emission peaks at 1.00 eV. Of that relaxation, 0.10 eV is the correction for the cell's size, mostly for the ions' polarisation beyond it. The motion and its forces are only those within the cell. By the forces that set off that motion, the phonons' mean energy is 19 meV, and so the Huang–Rhys factor is 14. That makes the band 0.17 eV wide at half its height in the cold, and 0.29 eV at 300 K. The two states' parabolas cross 0.92 eV up, which is the classical barrier to capture without light. Any error in HSE06's gap passes into these energies.", "The closed shell at a charge of +1 came out unstable beside a stable open one, from whose structure it wasn't started. So a lower form or spin of it may have been missed, and its energy and levels aren't settled.", "These numbers aren't settled, and are only for information. The charges that came out stable are +2, 0 and −1. With the Fermi level at the valence-band top, the formation energy came out at 3.55 eV at a charge of +1. Counted from the valence-band top, the runs put the level (+2/0) at 0.10 eV."]}, "run_times": {"this_property": ["Our DFT code, r²SCAN single point, 2 runs (4 atoms): 4 s (96 k-points) and 8 s (392 k-points) on 4 vCPUs (AMD EPYC).", "Our DFT code, r²SCAN single point with band energies, 2 runs (4 atoms, 96 k-points): 6 s (bands at 3 k-points) and 7 s (bands at 78 k-points) on 4 vCPUs (AMD EPYC).", "Our DFT code, HSE06 single point with band energies (4 atoms, 245 k-points, bands at 1 k-point): 75 s on 16 vCPUs (Intel Xeon).", "Our DFT code, r²SCAN single point with band energies (4 atoms, 245 k-points, bands at 4 k-points): 10 s on 4 vCPUs (Intel Xeon).", "Our DFT code, r²SCAN DFPT Γ-point phonons, permittivity and Born charges with their ground state (4 atoms, 216 k-points, 1,000-point k-mesh for the density and further k-points of its own for the field's response): 3.3 min on 4 vCPUs (Intel Xeon).", "pydefect, finite-size charge corrections, 21 runs: 2 to 3 s each on 4 vCPUs, summing to 44 s.", "Its runs, timed or not, include those on the perfect crystal, and any on an element, but not those behind its hull of competing phases."]}}